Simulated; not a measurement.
{"formula": "RbPbIO6", "space_group": "P6_322", "property": "effective masses", "method": {"name": "r²SCAN without spin–orbit coupling or phonons, as the bare bands' conductivity masses, averaged over each edge's carriers at 300 K", "program": "The DFT code and BoltzTraP2 26.3.1", "known_error": "We have no test on bands as narrow as its holes', whose masses depend strongly on the functional, and whose real carriers often hop as small polarons, while in our tests the electrons' masses of 12 semiconductors were 8% off HSE06's."}, "notes": ["A carrier's mass is the harmonic mean over directions.", "The distance to the next band is the least at one k-point, among the states within 0.1 eV of the edge.", "The remaining notes are on the crystal's structure and ground state.", "The gap in r²SCAN is typically 20 to 30% too narrow, by our tests."], "values": {"electron_mass_mₑ": 0.58, "electron_masses_by_direction_mₑ": {"in the ab plane": 0.47, "along c": 1.2}, "electron_density_of_states_mass_mₑ": 0.61, "effective_density_of_conduction_states_at_300_K_per_cm3": 1.2e+19, "conduction_bottom_at": "Γ", "distance_to_the_next_conduction_band_eV": 0.16, "hole_mass_mₑ": 8.0, "hole_masses_by_direction_mₑ": {"in the ab plane": 7.7, "along c": 8.8}, "hole_density_of_states_mass_mₑ": 9.4, "effective_density_of_valence_states_at_300_K_per_cm3": 7.2e+20, "valence_top_at": "K", "distance_to_the_next_valence_band_eV": 0.0}, "structure": {"cell": {"a": 5.469, "c": 12.496}, "sites": [["Rb", "2a", 0, 0, 0], ["Pb", "2c", "1/3", "2/3", 0.25], ["I", "2d", "1/3", "2/3", 0.75], ["O", "12i", 0.039, 0.3994, 0.8387]], "relaxed_in": "r²SCAN", "starting_structure": "a calculated one from the Materials Project"}, "ground_state": {"method": "r²SCAN", "program": "dft", "energy_above_hull_meV_per_atom": 33, "magnetic_order": "none"}, "run_times": {"this_property": ["r²SCAN single point with band energies (18 atoms, 50 k-points, bands at 30 k-points): 25 s on 4 vCPUs (AMD EPYC).", "r²SCAN single point with band energies, 4 runs (18 atoms, 50 k-points): from 13 s (bands at 41 k-points) to 38 s (bands at 320 k-points) on 16 vCPUs (AMD EPYC), summing to 1.7 min.", "BoltzTraP2, band interpolation and Boltzmann transport (18 atoms, 8 bands, 134 irreducible k-points): 5 s on 4 vCPUs (Intel Xeon).", "Together these used 29 vCPU-minutes."]}}